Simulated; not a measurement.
{"formula": "ScCrPt4Ga2", "space_group": "P4/mmm", "property": "magnetic ground state among collinear orders", "method": {"name": "r²SCAN", "program": "dft", "known_error": "On metals of V to Ni other than oxides and halides in our tests, it told rightly whether a magnet has a net moment or is an antiferromagnet in 82 of 96, made strong magnets' net moments 14% too large on average, and gave moments to 13 of 22 that have no magnetic order."}, "notes": ["The moments are spins alone, and a site's is that within a sphere whose radius is about 0.4 of its atom's shortest bond.", "A label such as Ga1 counts that element's sites, in the structure's order.", "The values with spin–orbit coupling rest on a further run, with no atom moved and the spins started along c. All the others leave it out.", "r²SCAN puts the magnetic metals Cr, Fe and Co too low in energy beside many of their compounds, so one that has been made can seem unstable, most of all where that element is among its competing phases.", "r²SCAN can give a metal moments that are too large, or that the real one lacks, and can choose the wrong order."], "caution": "Some of these results are doubtful; see the notes after them.", "values": {"magnetic_order": "antiferromagnetic", "kind_of_order_is_decided_in_this_method": true, "net_moment_μB_per_formula_unit": 0.0, "site_moments_μB": {"Cr": [3.31, -3.31], "Pt": [0.07, -0.07], "Ga1": [0.04, -0.04]}, "with_spin_orbit": {"sizes_of_spin_moments_μB": {"Cr": 3.3}}, "without_it_on_the_same_k_points": {"sizes_of_spin_moments_μB": {"Cr": 3.31}}, "list_of_orders": [{"order": "the ground state's order (spins opposed in none of the Cr–Cr pairs at 4.03 Å and all at 7.46 Å)", "energy_meV_per_magnetic_atom": -50}, {"order": "parallel spins", "energy_meV_per_magnetic_atom": 0}, {"order": "spins opposed in half of the Cr–Cr pairs at 4.03 Å and all at 7.46 Å", "energy_meV_per_magnetic_atom": 65}, {"order": "spins opposed in all of the Cr–Cr pairs at 4.03 Å and all at 7.46 Å", "energy_meV_per_magnetic_atom": 89}]}, "structure": {"cell": {"a": 4.039, "c": 7.443}, "sites": [["Sc", "1a", 0, 0, 0], ["Cr", "1d", 0.5, 0.5, 0.5], ["Pt", "4i", 0, 0.5, 0.2543], ["Ga", "1b", 0, 0, 0.5], ["Ga", "1c", 0.5, 0.5, 0]], "relaxed_in": "r²SCAN", "starting_structure": "a calculated one from the Open Quantum Materials Database"}, "ground_state": {"method": "r²SCAN", "program": "dft", "energy_above_hull_meV_per_atom": 58}, "notes_on_the_results": {"notes": ["By their coarse meshes of k-points, the list's energies can be several meV off.", "Spins are parallel out to 5.71 Å, and opposed in all of the Cr–Cr pairs at 7.44 Å and in none at 8.08 Å. The spins form alternating (001) layers, 7.4 Å apart.", "This is the lowest state found from six collinear starts. The list's distances and energies, per Cr, are from rougher runs with fewer k-points, on the structure relaxed from parallel spins. With the two compared states relaxed and with the full k-points, this state lies 51 meV per Cr below parallel spins. The list leaves out further states, from +91 up."]}}